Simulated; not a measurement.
{"formula": "Y3Fe2Ge4", "space_group": "C2/m", "property": "orbital make-up of the electronic states", "method": {"name": "r²SCAN, with Löwdin's projections of the states", "program": "our DFT code", "known_error": "In our tests on 61 crystals, our DFT code and VASP agreed within 0.05 eV on a centre and 1 point on a share nine times in ten, but another choice of orbitals often changes a share by 10 to 60% of itself, and typically moves a centre by 0.1 eV, or by 0.3 for an early metal's d and 0.7 for a metal's p."}, "notes": ["Our DFT code projects the states on free atoms' orbitals, made orthogonal by Löwdin's method, and our own script averages over energy, so counts and shares are approximate.", "A shell's centre is the mean energy of the middle 80% of its filled states, over all its element's atoms, and its marks are the means around their 10% and 90% points. Its count includes its share of the bonds, so a formally empty shell has one too.", "Energies are from the Fermi level, and states are counted down to −12 eV, or −17 for Y 4d, Ge 4s and Ge 4p. A shell may have gaps between its marks, so its centre is a mean and needn't be a level. Weight in a distant band can pull a mark far out, and the centre too.", "Densities of states are of both spins, and are converged to about 5%, except beside narrow peaks and in dips. Those at the Fermi level are averaged over about 0.1 eV, so beside a steep edge they take in its tail.", "The rest of the states lies in shells that aren't named, such as most elements' outer s, or in no orbital, as between the atoms. Most metals' empty p shells aren't projected on, so their neighbours' counts and shares take in part of that weight.", "The d shell of Y is wide enough to take in part of the neighbours' states, so its weight in the filled states and at the Fermi level can be too high.", "The remaining notes are on the crystal's structure and ground state.", "r²SCAN puts the magnetic metals Cr, Fe and Co too low in energy beside many of their compounds, so one that has been made can seem unstable, most of all where that element is among its competing phases.", "A non-collinear magnetic order, of which none was calculated, may be lower.", "r²SCAN can give a metal moments that are too large, or that the real one lacks, and can choose the wrong order."], "caution": "The crystal's structure or ground state is in some doubt; see the notes after the results.", "structure": {"cell": {"a": 10.763, "b": 4.196, "c": 8.161, "beta": 108.6}, "sites": [["Y", "2a", 0, 0, 0], ["Y", "4i", 0.3744, 0, 0.3062], ["Fe", "4i", 0.3155, 0, 0.6439], ["Ge", "4i", 0.097, 0, 0.4036], ["Ge", "4i", 0.2907, 0, 0.9239]], "relaxed_in": "r²SCAN", "starting_structure": "a calculated one from the Alexandria database"}, "values": {"filled_shells": {"Y 4d": {"electrons_per_atom": 2.2, "centre_eV": -2.59, "lower_mark_eV": -8.0, "upper_mark_eV": -0.5}, "Fe 3d": {"electrons_per_atom": 6.8, "centre_eV": -2.5, "lower_mark_eV": -4.0, "upper_mark_eV": -0.6}, "Ge 4s": {"electrons_per_atom": 1.4, "centre_eV": -9.01, "lower_mark_eV": -10.6, "upper_mark_eV": -5.3}, "Ge 4p": {"electrons_per_atom": 3.1, "centre_eV": -3.01, "lower_mark_eV": -5.5, "upper_mark_eV": -1.1}}, "states_at_the_fermi_level_per_eV_per_atom": 0.45, "mean_states_per_eV_per_atom_in_ranges_from_the_fermi_level": {"−1.5 to 0 eV": 0.62, "−0.3 to 0 eV": 0.38, "0 to 0.3 eV": 0.56, "0 to 1.5 eV": 0.54}, "shares_at_the_fermi_level_percent": {"Fe 3d": 40, "Y 4d": 36, "Ge 4p": 16, "Ge 4s": 2, "the rest": 6}, "states_at_the_fermi_level_per_eV_per_atom_of_its_element": {"Y 4d": 0.48, "Fe 3d": 0.81, "Ge 4s": 0.021, "Ge 4p": 0.16}}, "ground_state": {"method": "r²SCAN", "program": "our DFT code", "energy_above_hull_meV_per_atom": 40, "magnetic_order": "antiferromagnetic"}, "notes_on_the_results": {"notes": ["Within 1.5 eV of the Fermi level the density of states, per eV and atom and averaged over about 0.1 eV, is highest (0.77) at −1.00 eV. Within 1.5 eV of the Fermi level it is lowest (0.35) at −0.15 eV.", "The remaining notes are on the crystal's structure and ground state.", "In its magnetic order, a distortion strains the crystal by up to 0.2% and shifts atoms by up to 0.03 Å, which is averaged out in the structure that is given."]}, "run_times": {"this_property": ["Our DFT code, r²SCAN single point with density of states (18 atoms, 175 k-points, 1,053-point k-mesh for the density of states, spin-polarised): 5.9 min on 16 vCPUs (AMD EPYC)."]}}